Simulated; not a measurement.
{"formula": "Ni3InSn5", "space_group": "C2/m", "property": "Mössbauer parameters", "of": {"nucleus": "119Sn"}, "method": {"name": "r²SCAN", "program": "dft", "known_error": "In our tests its isomer shifts missed 27 measured ones by 0.12 mm/s on average, and its splittings were typically a quarter off, and too large for tin(II)."}, "notes": ["The parameters are for atoms at rest. Velocities are for the γ ray of 23.87 keV. The splitting has the sign of eQVzz, for the excited level's tabulated quadrupole moment Q of −132 mb (Stone, IAEA, INDC(NDS)-0833, 2021). A site's number counts its element's sites in the structure's order.", "The isomer shift is against CaSnO₃ or SnO₂, from the density at the nucleus by a straight line that is fitted to the measured shifts of 27 sites. How well it ranks similar crystals hasn't been tested.", "Spin–orbit coupling is left out, which can move the gradients at and beside In and Sn. In our tests it moved some heavy elements' by next to nothing, and Bi's in Bi₂Se₃ by over half.", "Where the asymmetry is near 1, the signs and Vzz's axis say little.", "The remaining notes are on the crystal's structure and ground state.", "r²SCAN puts grey tin, the reference for Sn, about 0.1 eV per atom too far below white tin, the metal (against the real difference in Mehl et al., arXiv:2010.07168). So a metal's formation energy can be about 0.1 eV too high for each Sn atom, as our fit to measured intermetallics also finds, with a wide scatter. That changes its energy above the hull only where elemental Sn is a competing phase."], "values": {"sites": {"Sn1": {"isomer_shift_mm_per_s": 2.31, "quadrupole_splitting_mm_per_s": 2.69, "Vzz_1e21_V_per_m2": 28.1, "asymmetry": 1.0}, "Sn2": {"isomer_shift_mm_per_s": 2.29, "quadrupole_splitting_mm_per_s": -2.61, "Vzz_1e21_V_per_m2": 28.3, "asymmetry": 0.84, "Vzz_axis": "along b"}, "Sn3": {"isomer_shift_mm_per_s": 2.28, "quadrupole_splitting_mm_per_s": -2.59, "Vzz_1e21_V_per_m2": 27.8, "asymmetry": 0.89, "Vzz_axis": "along b"}, "Sn4": {"isomer_shift_mm_per_s": 2.26, "quadrupole_splitting_mm_per_s": -2.62, "Vzz_1e21_V_per_m2": 27.6, "asymmetry": 0.97, "Vzz_axis": "at 89° to its shortest bond (to Ni)"}}, "mean_isomer_shift_mm_per_s": 2.28}, "structure": {"cell": {"a": 11.183, "b": 8.53, "c": 9.323, "beta": 118.06}, "sites": [["Ni", "2a", 0, 0, 0], ["Ni", "2c", 0, 0, 0.5], ["Ni", "4i", 0.3314, 0, 0.8316], ["Ni", "4i", 0.337, 0, 0.3301], ["In", "4i", 0.0992, 0, 0.3092], ["Sn", "4g", 0, 0.2901, 0], ["Sn", "4i", 0.2338, 0, 0.0239], ["Sn", "4i", 0.4251, 0, 0.6359], ["Sn", "8j", 0.1625, 0.2102, 0.6639]], "relaxed_in": "r²SCAN", "starting_structure": "a calculated one from the Alexandria database"}, "ground_state": {"method": "r²SCAN", "program": "dft", "energy_above_hull_meV_per_atom": 82, "magnetic_order": "none"}, "notes_on_the_results": {"notes": ["At Sn1 the asymmetry is so near 1 that the quadrupole splitting and Vzz have no sign.", "By Löwdin's projections, Sn1's valence shell holds 1.60 s and 2.52 p electrons, of which the p orbital along the axis of Vzz holds 0.68 electrons, and the two across it 0.92 each on average; Sn2's valence shell holds 1.60 s and 2.53 p electrons, of which the p orbital along the axis of Vzz holds 0.68 electrons, and the two across it 0.93 each on average; Sn3's valence shell holds 1.60 s and 2.54 p electrons, of which the p orbital along the axis of Vzz holds 0.68 electrons, and the two across it 0.93 each on average. These counts move charge from anions to cations, so they compare only between sites with like neighbours, and to about 0.03 electron. In our tests such counts followed large changes of a gradient, but not always those of about 10%. In a few test crystals an s electron was worth about +3.6 mm/s of shift, and a p electron −0.4."]}, "run_times": {"this_property": ["r²SCAN single point with electric field gradients, 2 runs (18 atoms): 73 s (245 k-points) and 97 s (486 k-points) on 16 vCPUs (Intel Xeon).", "r²SCAN single point (18 atoms, 245 k-points): 91 s on 16 vCPUs (Intel Xeon).", "Together these used 70 vCPU-minutes."]}}